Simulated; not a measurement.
{"fragment": "AlF", "formula": "AlF", "face": "D0₂₃-ZrAl₃(110)", "about": "Part of a network of reactions for the thermal atomic layer deposition of ZrAl3 on itself. The slab was cut from the crystal at rev-vdW-DF2's lattice (a = 4.007, c = 17.296 Å), and is 8.6 Å thick, with its lowest 57% of atoms held and Al outermost. In rev-vdW-DF2 it had the lowest surface energy of 26 endings of 5 low-index faces that aren't polar, each in its smallest cell, at chemical potentials midway between those of the film's equilibria with its two neighbouring solids. In rev-vdW-DF2's tests of this slab with Cl, CO and an adatom, a finer k-mesh than the energies' moved an energy of adsorption by up to 0.03 eV (1.9%), a wider cell (where the site was the same) by 0.01 eV (0.7%), and more held layers by 0.05 eV (3.6%), where the percentages are of those energies' mean size. The film is taken to be this form of the crystal, though it may grow in another, or be amorphous.", "method": "Plane-wave PAW DFT. rev-vdW-DF2 made the structures and vibrations, from starts that learned potentials proposed, and r²SCAN+rVV10, optB88-vdW and RPBE are single points on those structures. optB88-vdW is close kin to rev-vdW-DF2, so their agreement shows little, and RPBE has no dispersion, so it binds large fragments too weakly. A star marks what is adsorbed. Each fragment is alone in its cell on a clean face, where a film that grows is crowded and rough. Energies are electronic, with no zero-point energy unless they say so. The slab is Al66Zr18, with its lowest 48 atoms held, in a cell of 1.47 nm² by 25 Å, with a dipole correction. Its k-mesh is 2×2 shifted for structures and 3×3 shifted for energies, which are extrapolated from a Gaussian smearing of 0.2 eV. Each energy had a search for lower electronic states. rev-vdW-DF2's also tested for a magnet, and the other methods have spin only where it found one. Free molecules and solids were relaxed in rev-vdW-DF2 too, in cells and meshes of their own, and each method has one cutoff for them and the slab. Atoms count as bonded within 1.22 times the sum of their covalent radii plus 0.1 Å, and hollows of different stacking aren't told apart. Wavenumbers are with the slab held still, so by the reduced mass the stretch of a bond to one of its atoms is too low, by up to about half where that atom is much the lighter.", "search": "The learned potential PET-MAD relaxed 40 starts, which were made by docking it at random sites. It then tried 16 changes to the lowest. Another learned potential relaxed 48 more starts. DFT relaxed 5 of the proposed structures.", "known_errors": ["Against 9 binding energies of H, O and small molecules on Ru, Rh and Ir, derived from measurements, the mean absolute error was 0.33 eV (29% of the mean size) in rev-vdW-DF2, 0.49 (43%) in r²SCAN+rVV10, 0.33 (29%) in optB88-vdW and 0.29 (25%) in RPBE. In rev-vdW-DF2, all of them were too strong. RPBE's error is mostly that of NH₃ and two alkanes, which it binds too weakly or not at all. In rev-vdW-DF2, 7 differences between them of over 0.2 eV (0.61 on average) were 25% off, and 100% had the right sign. So rev-vdW-DF2 missed our pass mark (0.2 eV and 25%, with differences under 50% off and 85% right in sign). Trends between faces are barely tested. No measured case had a halogen, a precursor or a large ligand, or was on Mo or a compound.", "In all 26 whole reactions that were checked against tabulated enthalpies (of metal halides, carbonyls and RuO₄), all four methods put the way from the gaseous precursor to the film too far uphill, by a mean 1.6 to 1.9 eV a molecule (47% to 57% of the mean size). Their spread doesn't show this error, and how it's shared among the steps is unknown.", "A random 75 early fragments were searched again, about three times as hard and from another seed. In rev-vdW-DF2 that found a state over 0.1 eV lower (3% of a mean formation energy) in 6 of them, by at most 0.8 eV. The larger ones among them had had about 50 to 65 starts on PET-MAD, where later ones have 112."], "adsorption_energy_eV": {"reaction": "AlF(g) → AlF*", "rev-vdW-DF2": -1.65, "r²SCAN+rVV10": -2.15, "optB88-vdW": -1.55, "RPBE": -1.51, "range": "0.64 eV, 37% of their mean size (0.60 eV without RPBE)", "signs": "agree"}, "formation_energy_eV": {"reaction": "Al(solid) + HF(g) → AlF* + 0.5 H2(g)", "rev-vdW-DF2": -1.59, "r²SCAN+rVV10": -1.7, "optB88-vdW": -1.71, "RPBE": -1.45, "range": "0.26 eV, 16% of their mean size (0.12 eV without RPBE)", "signs": "agree"}, "desorption": {"about": "Whole, by detailed balance with an ideal gas, assuming that every collision sticks with no barrier, on 15 sites a nm². It may react sooner. The adsorbate's atoms vibrate harmonically on a rigid slab, with imaginary modes and those under 50 cm⁻¹ raised to that, which understates the entropy of what is loosely bound.", "°C": [200, 300, 400], "rev-vdW-DF2_zero_point_change_on_adsorbing_eV": 0.04, "free_energy_of_adsorption_at_10_Pa_eV": {"rev-vdW-DF2": [-0.51, -0.28, -0.06], "r²SCAN+rVV10": [-1.01, -0.79, -0.57], "optB88-vdW": [-0.41, -0.19, 0.03], "RPBE": [-0.37, -0.14, 0.08]}, "log10_rate_constant_per_s": {"rev-vdW-DF2": [-1.4, 1.5, 3.5], "r²SCAN+rVV10": [-6.7, -2.9, -0.2], "optB88-vdW": [-0.3, 2.4, 4.3], "RPBE": [0.1, 2.8, 4.6], "range": [6.8, 5.7, 4.8], "range_without_RPBE": [6.4, 5.3, 4.5]}}, "in_rev-vdW-DF2": {"bonded": "Al to 5 Al", "bonds_to_the_slab_Å": {"Al1–Al(s)": [2.57, 2.67, 2.68, 3.02, 3.03]}, "own_bonds_Å": {"Al1–F2": 1.68}, "bader_charge_e": -0.11, "bader_charges_e": {"Al1": 0.79, "F2": -0.9}, "work_function_eV": {"clean": 4.21, "with_it": 4.58}, "largest_move_of_a_slab_atom_Å": 0.47, "wavenumbers_cm-1": "68 80 109 176 188 770", "poses_and_their_eV_above_it_on_the_structures_mesh": [["Al to 4 Al and 1 Zr", -0.02], ["Al to 5 Al", 0.0], ["Al to 5 Al; F to 1 Al", 0.17], ["Al to 3 Al and 1 Zr; F to 1 Al", 0.25]], "structure_Å": "Al1 0.00 0.00 0.98; F2 0.41 -0.41 2.55; Al(s) 0.16 -0.15 -1.58; Al(s) -2.47 0.43 0.06; Al(s) -0.46 2.47 0.06; Al(s) 0.71 -2.67 -0.26; Al(s) 2.69 -0.65 -0.26"}, "run_times": ["a search for a fragment's poses with the learned potential PET-MAD (86 atoms): 173 s on 16 vCPUs (Intel Xeon).", "relaxations with a learned potential, and not DFT (86 atoms): 8 s on one shared H100.", "rev-vdW-DF2 relaxation of a slab, 6 runs (84 to 86 atoms): 34 to 183 s each on 16 vCPUs (AMD EPYC, Intel Xeon).", "rev-vdW-DF2 single point on a slab, with a search for lower electronic states, 4 runs (84 to 86 atoms): 63 to 317 s each on 16 vCPUs (AMD EPYC, Intel Xeon).", "r²SCAN+rVV10 single point on a slab, with a search for lower electronic states, 2 runs (84 to 86 atoms): 99 to 106 s each on 16 vCPUs (AMD EPYC).", "optB88-vdW single point on a slab, with a search for lower electronic states, 2 runs (84 to 86 atoms): 33 to 56 s each on 16 vCPUs (AMD EPYC).", "RPBE single point on a slab, with a search for lower electronic states, 2 runs (84 to 86 atoms): 31 to 32 s each on 16 vCPUs (AMD EPYC, Intel Xeon).", "rev-vdW-DF2 force constants of an adsorbate by finite differences in the DFT code (86 atoms): 139 s on 16 vCPUs (AMD EPYC)."]}